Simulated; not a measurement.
{"formula": "KCeGeSe4", "space_group": "P2_1", "property": "a calculation that gave no result", "of": {"calculation": "a core-hole calculation", "settings": {"element": "Ce"}}, "method": {"name": "a core-hole calculation in r²SCAN, for the crystal as relaxed in r²SCAN+rVV10", "program": "VASP 6.6.1"}, "notes": ["The remaining notes are on the crystal's structure and ground state.", "r²SCAN leaves the 4f electron of trivalent Ce at the Fermi level, which can make an insulator a metal. A partly filled 4f shell has several states in r²SCAN, and a calculation can end in one that is up to 0.1 eV per atom above the lowest.", "r²SCAN+rVV10 can choose the wrong magnetic order, or give one to a crystal that really has none."], "caution": "The crystal's structure or ground state is in some doubt; see the notes after the results.", "structure": {"cell": {"a": 6.866, "b": 7.031, "c": 8.885, "beta": 107.93}, "sites": [["K", "2a", 0.2461, 0, 0.4381], ["Ce", "2a", 0.2659, 0.0106, 0.9431], ["Ge", "2a", 0.2838, 0.4752, 0.1841], ["Se", "2a", 0.0779, 0.4228, 0.9208], ["Se", "2a", 0.0865, 0.4723, 0.3549], ["Se", "2a", 0.4678, 0.732, 0.7656], ["Se", "2a", 0.4886, 0.75, 0.22]], "relaxed_in": "r²SCAN+rVV10", "starting_structure": "a calculated one from the Materials Project"}, "ground_state": {"method": "r²SCAN+rVV10", "program": "our DFT code", "energy_above_hull_meV_per_atom": 0, "magnetic_order": "ferromagnetic", "kind_of_order_is_decided_in_this_method": false}, "notes_on_the_results": {"notes": ["The electrons did not reach self-consistency.", "The remaining notes are on the crystal's structure and ground state.", "The magnetic order is undecided, since the lowest states are too close to rank with confidence.", "Beside the open 4f shell of trivalent Ce, the gap in r²SCAN+rVV10 usually opens at the 4f levels, and one of this size was typically a third of HSE06's in our tests."]}, "run_times": {"this_calculation": ["VASP, r²SCAN ground state with its core levels (14 atoms, 96 k-points, spin-polarised): 29 min on 16 vCPUs (Intel Xeon).", "VASP, r²SCAN ΔSCF core-level binding energy from a ground state and a core-hole run, with its SCF unconverged (56 atoms, 9 k-points, spin-polarised): 9.4 h on 16 vCPUs (AMD EPYC).", "Together these used 159 vCPU-hours."]}}